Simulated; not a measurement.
{"formula": "Ag5InTe6", "space_group": "C2/m", "property": "relaxed structure and formation energy", "method": {"name": "r²SCAN+rVV10", "program": "dft"}, "notes": ["A learned potential took the relaxation's first steps, and DFT finished it. No distortion of lower symmetry was looked for, except any that an order of spins or orbitals brings, so the crystal may be unstable against one.", "The values with spin–orbit coupling rest on a further run, with no atom moved. All the others leave it out.", "The hull is built from a list of measured and predicted phases of these elements, in the same method. Most of those were relaxed by a learned potential and then loosely by DFT, which in a few left the potential's cell as it was.", "In our tests the cohesive energies of 22 transition metals missed by 0.4 eV per atom on average, and a compound carries its elements' errors in proportion.", "The states at the Fermi level are averaged over about 0.1 eV.", "A label such as Ag1 counts that element's sites, in the structure's order.", "The formation energy is relative to fcc Ag, fcc In and trigonal Te.", "Our list of phases has no other structure of this formula, so none was compared."], "values": {"formation_energy_eV_per_atom": -0.099, "energy_above_hull_meV_per_atom": 50, "cohesive_energy_eV_per_atom": 2.89, "band_gap_eV": 0.0, "states_at_fermi_level_per_eV_per_atom": 0.4, "unenhanced_sommerfeld_coefficient_mJ_per_K2_per_mol_of_atoms": 0.94, "density_g_per_cm3": 7.76, "volume_Å3_per_atom": 25.33, "magnetic_order": "none", "formation_energy_with_spin_orbit_eV_per_atom": -0.098, "band_gap_with_spin_orbit_eV": 0.0, "states_at_fermi_level_with_spin_orbit_per_eV_per_atom": 0.39, "dimensions_of_bonding": 3, "is_polar": false, "nearest_neighbours_Å": {"Ag–Te": 2.78, "In–Te": 2.92}, "neighbours": {"Ag1": "6 Te (2 at 2.89 and 4 at 2.98 Å) [AgTe₆ octahedron]", "Ag2": "6 Te (2 at 2.78, 2 at 2.99 and 2 at 3.01 Å) [AgTe₆ octahedron, angles 84 to 98°]", "Ag3": "6 Te (4 at 2.83 and 2 at 3.17 Å) [AgTe₆ octahedron, uneven bonds, angles 83 to 93°]", "In": "6 Te (4 at 2.92 and 2 at 3.07 Å) [InTe₆ octahedron]", "Te1": "5 Ag (2 at 2.83, 1 at 2.89 and 2 at 2.99 Å) and 1 In at 3.07 Å", "Te2": "5 Ag at 2.78 to 3.17 Å and 1 In at 2.92 Å"}, "shortest_distances_of_other_pairs_Å": {"Ag–Ag": 3.9}, "lowest_mixture_of_other_formulas": [{"formula": "Ag2Te", "space_group": "P2_1/c", "share_of_atoms": 0.5, "formation_energy_eV_per_atom": -0.081, "structure_is_from": "the Materials Project"}, {"formula": "AgInTe2", "space_group": "I-42d", "share_of_atoms": 0.333, "formation_energy_eV_per_atom": -0.325, "structure_is_from": "the Materials Project"}, {"formula": "Te", "share_of_atoms": 0.167}], "energy_above_that_mixture_meV_per_atom": 50}, "structure": {"cell": {"a": 7.286, "b": 12.351, "c": 7.2, "beta": 110.24}, "sites": [["Ag", "2a", 0, 0, 0], ["Ag", "4g", 0, 0.342, 0], ["Ag", "4h", 0, 0.1713, 0.5], ["In", "2d", 0, 0.5, 0.5], ["Te", "4i", 0.2195, 0, 0.7346], ["Te", "8j", 0.2286, 0.3308, 0.7614]], "relaxed_in": "r²SCAN+rVV10", "before_relaxation": {"source": "a calculated one from the Alexandria database", "space_group": "C2/m", "cell": {"a": 7.528, "b": 12.542, "c": 7.233, "beta": 110.87}, "sites": [["Ag", "2a", 0, 0, 0], ["Ag", "4g", 0, 0.342, 0], ["Ag", "4h", 0, 0.1724, 0.5], ["In", "2d", 0, 0.5, 0.5], ["Te", "4i", 0.2057, 0, 0.7322], ["Te", "8j", 0.2191, 0.3302, 0.7641]]}}, "notes_on_the_results": {"notes": ["Through their 6 Te, Ag1 and Ag2 each share edges with 10 Ag and 2 In, and corners with 4 Ag (Ag–Te–Ag 172 to 177°) and 2 In. Through its 6 Te, Ag3 shares edges with 9 Ag and 3 In, and corners with 6 Ag (Ag–Te–Ag 172 to 177°). Through its 6 Te, In shares edges with 12 Ag, and corners with 6 Ag.", "No lower state came from starting with parallel spins."], "on_the_method": {"known_error": "On compounds with a large volume per atom in our tests, it missed measured formation enthalpies by 0.06 eV per atom and volumes by 1.7% on average. Its competing phases and elements may have used any of our builds. Put on one zero, their energies agreed within 0.13 meV per atom in nine of ten, but about one magnetic run in fifty ended in another state."}}, "run_times": {"relaxation_and_ground_state": ["The learned potential PET-MAD, first guess at the structure, which DFT may not use (12 atoms): 16 s on 4 vCPUs (AMD EPYC).", "r²SCAN+rVV10 single point, 2 runs (12 atoms): 31 s (96 k-points, light settings) and 37 s (30 k-points, spin-polarised) on 4 vCPUs (Intel Xeon).", "r²SCAN+rVV10 single point, 3 runs (12 atoms): from 9 s (96 k-points, spin-polarised, light settings) to 14 s (288 k-points) on 16 vCPUs (AMD EPYC), summing to 33 s.", "r²SCAN+rVV10 relaxation, 2 runs (12 atoms): 30 s (120 k-points, 7 steps) and 61 s (288 k-points, 6 steps) on 16 vCPUs (Intel Xeon).", "r²SCAN+rVV10 single point with band energies (12 atoms, 160 k-points, bands at 241 k-points): 27 s on 16 vCPUs (AMD EPYC).", "r²SCAN+rVV10 single point with density of states (12 atoms, 4×4×4 k-mesh, 8×8×8 k-mesh for the density of states): 30 s on 16 vCPUs (Intel Xeon).", "r²SCAN+rVV10+SOC single point with density of states (12 atoms, 4×4×4 k-mesh, 8×8×8 k-mesh for the density of states): 55 s on 16 vCPUs (Intel Xeon).", "Together these used 69 vCPU-minutes."]}}